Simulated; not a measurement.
{"formula": "Rb2PmHoS4", "space_group": "P2/m", "property": "effective masses", "method": {"name": "r²SCAN+rVV10 without spin–orbit coupling or phonons, as the bare bands' conductivity masses, averaged over each edge's carriers at 300 K", "program": "Our DFT code and BoltzTraP2 26.3.1", "known_error": "We have no test with 4f electrons in the core, and in our tests against HSE06 with spin–orbit coupling, r²SCAN's mean masses were 8% off for the electrons of 12 semiconductors and 13% off for the holes of nine, which were mostly too light."}, "notes": ["A carrier's mass is the harmonic mean over directions.", "The distance to the next band is the least at one k-point, among the states within 0.1 eV of the edge.", "Real 4f levels, which are left out, can lie within the gap, and then take the place of a band edge.", "Coordinates of k are in the reciprocal axes of the conventional cell.", "The remaining notes are on the crystal's structure and ground state.", "Pm and Ho are calculated as trivalent, with their 4f electrons held in the core, so those moments and levels are left out. Their PAW files are pslibrary's, regenerated with an added f projector that was set by agreement with VASP.", "The gap in r²SCAN+rVV10 is usually too narrow, but the 4f levels that are left out, above all Pr's and Tb's, can really lie inside a wide gap, and make the real one narrower still."], "structure": {"cell": {"a": 7.085, "b": 4.089, "c": 7.975, "beta": 107.21}, "sites": [["Rb", "1a", 0, 0, 0], ["Rb", "1e", 0.5, 0.5, 0], ["Pm", "1f", 0, 0.5, 0.5], ["Ho", "1g", 0.5, 0, 0.5], ["S", "2m", 0.24, 0, 0.6973], ["S", "2n", 0.2759, 0.5, 0.3058]], "relaxed_in": "r²SCAN+rVV10", "starting_structure": "a calculated one from the Alexandria database"}, "values": {"electron_mass_mₑ": 0.57, "electron_masses_by_direction_mₑ": {"along b": 0.49, "at 4° from a": 0.55, "at 4° from the normal to the ab plane": 0.72}, "electron_density_of_states_mass_mₑ": 1.1, "effective_density_of_conduction_states_at_300_K_per_cm3": 3e+19, "conduction_bottom_at": "zone-boundary point k = (0.5, 0.5, −0.5)", "distance_to_the_next_conduction_band_eV": 0.01, "hole_mass_mₑ": 0.89, "hole_masses_by_direction_mₑ": {"along a": 0.63, "along b": 0.64, "normal to the ab plane": 4.0}, "hole_density_of_states_mass_mₑ": 1.7, "effective_density_of_valence_states_at_300_K_per_cm3": 5.6e+19, "valence_top_at": "Γ", "distance_to_the_next_valence_band_eV": 0.0}, "ground_state": {"method": "r²SCAN+rVV10", "program": "our DFT code", "energy_above_hull_meV_per_atom": 5, "magnetic_order_without_4f_moments": "none"}, "notes_on_the_results": {"notes": ["The conduction band comes within 0.02 eV of its bottom at Γ too.", "Two bands meet at the valence top, to within 5 meV."]}, "run_times": {"this_property": ["Our DFT code, r²SCAN+rVV10 single point with band energies, 5 runs (8 atoms, 48 k-points): from 10 s (bands at 74 k-points) to 17 s (bands at 320 k-points) on 16 vCPUs (Intel Xeon), summing to 62 s.", "BoltzTraP2, band interpolation and Boltzmann transport (8 atoms, 6 bands, 581 irreducible k-points): 8 s on 4 vCPUs (AMD EPYC).", "Together these used 17 vCPU-minutes."]}}